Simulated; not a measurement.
{"material": "amorphous SiO₂/largely crystalline HfO₂ with an oxide layer of Y", "family": "dipole layers between amorphous silica and largely crystalline hafnia", "design": {"dopant": "Y", "codopant": null, "share": 50}, "added_cations_1e14_per_cm2": {"Y": 7.26}, "method": "Learned potentials made this structure. NEP89 quenched the two films, and PET-MAD relaxed them, and then, with every mass set to 25 u, melted the middle of the stack at 5000 K, held it at 3200 K for 4.5 ps, cooled it to 1400 K in 9 ps and then to 100 K, and relaxed it. r²SCAN at 500 eV (PAW, Γ point, dipole correction) then relaxed it for up to 12 steps, towards 0.12 eV/Å. Atoms tagged 0 stayed where the potentials put them, and those tagged 2 moved as one body. The undoped stacks' and crystalline oxides' values were calculated beforehand in the DFT code, with the same PAW files. A threshold shift is the vacuum step of a blank, which is the same stack with a layer of HfO₂, less this stack's.", "check_against_measurements": "This method missed its check: for six elements, differences between mean shifts were 0.32 V off, where 0.25 was allowed and predicting no change gives 0.44. That supports a large change's direction, and not its size. The other quantities are unchecked. Measured with Y alone, in other stacks: −0.14 V for 0.1 nm of its oxide, and −0.22 V for 0.7 nm (Zheng et al., IEEE Transactions on Electron Devices, 2022).", "limits": "There is no silicon channel, gate metal or fixed charge, and the layer was put at the interface by hand. The potentials have no explicit long-range electrostatics. PET-MAD's energies favour large dipoles more than r²SCAN's do, so it probably exaggerates differences between layers. The slab's free faces can set its gap. The melt's height is fixed by an assumed volume for each oxide, which the added thickness mostly repeats.", "note": "This is one small glass. Its step scatters from glass to glass by 0.6 to 1.2 V, depending on the layer, so only the mean of many is a prediction. A state's shares are as the DFT code divides it among the atoms, and another division would give other shares.", "zero_of_the_shifts": "The blank only adds HfO₂ to HfO₂, which should shift nothing, yet its vacuum step lies 0.26 ± 0.05 V from that of the stack with no layer, for an unknown cause. So the zero of these shifts is unsure by about that much, and those from the blank were mostly more negative than the measured ones.", "threshold_shift_of_all_cells_V": {"mean": -0.468, "standard_error": 0.07, "cells": 128, "mean_from_the_stack_with_no_layer": -0.203}, "r2SCAN": {"vacuum_step_hafnia_less_silica_eV": -0.851, "slab_gap_eV": 4.044, "highest_filled_state_shares": {"Si": 0.0, "O": 0.96, "Hf": 0.04, "Y": 0.0}, "lowest_empty_state_shares": {"Si": 0.01, "O": 0.47, "Hf": 0.43, "Y": 0.1}, "threshold_shift_V": -0.622, "largest_force_left_eV_per_angstrom": 0.065, "dopants": {"Y": {"effective_coordination_number": 5.51, "oxygen_bond_angstrom": 2.28, "share_of_its_oxygens_on_Si": 0.32, "share_of_its_oxygens_on_Hf": 0.74}}, "Si_O_Si_bridges": 43, "oxygens_on_one_Si": 10, "O_O_bonds": 0}, "structure_from_the_learned_potentials": {"cell_angstrom": [10.5, 10.5, 29.0], "elements": "Si Si O O O O O Si O O Si O O O Si O O O Si O O Si Si O O O O Si O O O O Si O Si O Si O Si O O O O O Si O Si Si Si O O Si Si O O O O O O Si O O O O O Si O Si Si O Si O O O O Hf O Hf Hf Hf O O O O O O Hf Hf Hf O O O Hf Hf Hf O O O O O Hf O O O O Hf Hf O O Hf O Hf O O O Hf Hf O O O Hf Hf O O Hf O Hf Hf O Hf O Hf O O O O O O O O O O O O O O Y Y Y O Y O O O O Y Y O O Y O Y O O", "tags": "00011101010000001100100100011011000111101101111110000000010110110001011022212212211211211212211211212222111122221212121212111122212211111111222211111111111111111111", "positions_angstrom": [[7.484, 8.54, 6.307], [7.099, 0.85, 6.296], [1.597, 6.34, 5.965], [5.492, 0.264, 12.112], [5.357, 4.743, 12.226], [8.614, 8.513, 11.267], [4.735, 9.194, 8.974], [2.071, 7.609, 11.422], [6.748, 2.186, 5.429], [0.088, 10.265, 11.543], [2.865, 2.581, 6.432], [6.34, 3.605, 7.54], [8.898, 7.745, 6.354], [1.711, 3.65, 5.995], [1.023, 4.974, 6.606], [5.766, 0.5, 7.195], [3.336, 7.287, 12.439], [7.129, 9.361, 16.475], [5.43, 6.338, 6.07], [4.28, 2.982, 5.792], [6.308, 2.509, 11.168], [6.027, 9.98, 8.446], [9.657, 0.68, 8.126], [7.85, 4.637, 12.426], [5.428, 6.012, 7.686], [2.886, 7.628, 7.922], [1.308, 4.886, 8.208], [3.616, 7.54, 14.028], [1.519, 6.369, 10.486], [9.919, 5.189, 6.414], [6.584, 0.342, 9.66], [9.76, 5.181, 19.139], [6.574, 5.019, 8.322], [10.076, 2.051, 8.92], [5.82, 3.424, 5.999], [1.682, 2.792, 10.252], [6.661, 0.931, 11.137], [4.045, 2.416, 12.49], [7.87, 7.87, 12.55], [6.456, 7.503, 5.641], [3.72, 1.131, 10.26], [10.147, 4.599, 10.019], [7.07, 8.876, 7.855], [8.843, 6.893, 13.463], [4.947, 3.359, 11.519], [6.618, 5.001, 9.938], [6.745, 5.326, 11.516], [3.96, 0.866, 11.872], [9.197, 9.985, 10.889], [3.097, 2.569, 8.031], [2.08, 8.963, 5.835], [1.762, 10.338, 6.666], [2.645, 7.499, 6.317], [8.332, 1.097, 7.315], [2.472, 10.2, 8.11], [7.482, 9.965, 5.495], [10.321, 6.966, 8.365], [2.556, 8.703, 10.33], [4.007, 6.961, 5.628], [0.563, 5.792, 9.32], [10.166, 2.652, 11.715], [2.395, 1.121, 5.911], [9.312, 10.085, 9.264], [4.132, 3.678, 10.157], [0.201, 0.15, 6.995], [9.241, 6.435, 7.244], [7.943, 5.784, 7.935], [0.063, 2.988, 10.188], [3.154, 8.936, 8.843], [0.876, 7.905, 12.458], [3.123, 2.525, 9.611], [5.884, 4.93, 5.343], [5.488, 4.138, 21.641], [5.49, 7.638, 21.634], [8.016, 0.644, 21.835], [6.086, 9.858, 18.256], [8.013, 7.643, 21.832], [4.232, 0.638, 23.218], [8.629, 0.717, 19.716], [9.481, 4.14, 23.23], [2.762, 7.635, 21.825], [9.487, 9.225, 18.83], [10.211, 2.689, 16.933], [0.241, 0.651, 21.637], [7.232, 2.246, 20.105], [7.013, 5.624, 19.894], [4.233, 4.136, 23.224], [0.956, 4.134, 19.419], [8.816, 8.386, 16.978], [5.522, 2.39, 23.598], [4.548, 6.413, 14.725], [0.237, 4.138, 21.647], [9.482, 7.641, 23.219], [0.35, 7.762, 19.449], [2.899, 9.562, 16.235], [3.082, 2.384, 23.653], [0.461, 2.583, 14.352], [9.747, 2.521, 19.598], [0.273, 9.393, 23.581], [5.499, 4.6, 16.398], [1.65, 9.389, 22.114], [0.239, 7.637, 21.636], [2.766, 0.641, 21.828], [3.083, 9.386, 23.639], [2.212, 7.558, 14.938], [3.166, 0.958, 19.259], [6.275, 5.869, 18.059], [3.104, 3.038, 15.841], [8.332, 5.896, 23.652], [9.485, 0.642, 23.221], [5.492, 0.648, 21.639], [1.646, 2.388, 22.127], [9.856, 8.842, 15.411], [5.521, 9.389, 23.586], [7.691, 0.837, 17.981], [6.898, 5.891, 22.123], [8.246, 3.93, 19.68], [8.013, 4.141, 21.844], [4.131, 9.014, 14.525], [3.083, 5.891, 23.649], [0.204, 7.477, 14.254], [6.9, 9.393, 22.122], [4.336, 9.828, 19.348], [2.894, 7.966, 17.477], [4.858, 2.684, 16.581], [6.241, 1.823, 15.408], [4.23, 7.636, 23.213], [1.645, 5.885, 22.126], [8.334, 9.392, 23.65], [1.364, 2.046, 16.071], [0.272, 5.893, 23.598], [6.898, 2.392, 22.129], [4.645, 10.459, 16.637], [7.125, 9.773, 19.992], [1.958, 2.43, 19.99], [2.853, 0.084, 12.602], [2.163, 0.631, 17.582], [10.418, 7.153, 17.551], [5.928, 7.85, 18.362], [4.309, 5.798, 18.43], [8.334, 2.391, 23.657], [5.521, 5.89, 23.59], [0.274, 2.388, 23.6], [2.762, 4.137, 21.841], [6.707, 6.89, 11.922], [7.643, 4.013, 17.786], [9.757, 4.182, 13.347], [6.786, 5.567, 14.654], [0.958, 0.976, 12.946], [1.603, 0.252, 15.124], [5.99, 10.148, 14.746], [4.54, 2.092, 18.438], [8.382, 4.134, 15.098], [1.499, 4.562, 17.563], [7.792, 6.561, 16.592], [8.163, 2.326, 16.44], [3.826, 7.692, 19.553], [7.165, 8.864, 13.559], [1.728, 9.069, 19.92], [3.094, 5.837, 16.617], [0.287, 5.591, 14.838], [9.784, 5.084, 16.805], [1.64, 6.057, 19.974], [8.141, 0.565, 11.607]]}, "structure_after_r2SCAN": {"cell_angstrom": [10.5, 10.5, 29.0], "elements": "Si Si O O O O O Si O O Si O O O Si O O O Si O O Si Si O O O O Si O O O O Si O Si O Si O Si O O O O O Si O Si Si Si O O Si Si O O O O O O Si O O O O O Si O Si Si O Si O O O O Hf O Hf Hf Hf O O O O O O Hf Hf Hf O O O Hf Hf Hf O O O O O Hf O O O O Hf Hf O O Hf O Hf O O O Hf Hf O O O Hf Hf O O Hf O Hf Hf O Hf O Hf O O O O O O O O O O O O O O Y Y Y O Y O O O O Y Y O O Y O Y O O", "tags": "00011101010000001100100100011011000111101101111110000000010110110001011022212212211211211212211211212222111122221212121212111122212211111111222211111111111111111111", "positions_angstrom": [[7.484, 8.54, 6.307], [7.099, 0.85, 6.296], [1.597, 6.34, 5.965], [5.438, 0.22, 12.057], [5.299, 4.707, 12.25], [8.483, 8.519, 11.156], [4.735, 9.194, 8.974], [2.074, 7.591, 11.346], [6.748, 2.186, 5.429], [-0.038, 10.203, 11.748], [2.865, 2.581, 6.432], [6.34, 3.605, 7.54], [8.898, 7.745, 6.354], [1.711, 3.65, 5.995], [1.023, 4.974, 6.606], [5.766, 0.5, 7.195], [3.351, 7.342, 12.344], [7.024, 9.378, 16.3], [5.43, 6.338, 6.07], [4.28, 2.982, 5.792], [6.226, 2.494, 11.177], [6.027, 9.98, 8.446], [9.657, 0.68, 8.126], [7.792, 4.604, 12.339], [5.428, 6.012, 7.686], [2.886, 7.628, 7.922], [1.308, 4.886, 8.208], [3.58, 7.633, 13.93], [1.633, 6.324, 10.399], [9.919, 5.189, 6.414], [6.589, 0.36, 9.636], [9.623, 5.19, 18.912], [6.574, 5.019, 8.322], [10.076, 2.051, 8.92], [5.82, 3.424, 5.999], [1.653, 2.732, 10.271], [6.611, 0.93, 11.121], [3.955, 2.346, 12.476], [7.807, 7.837, 12.459], [6.456, 7.503, 5.641], [3.723, 1.121, 10.205], [10.162, 4.619, 10.027], [7.07, 8.876, 7.855], [8.837, 6.866, 13.296], [4.865, 3.324, 11.547], [6.547, 4.964, 9.918], [6.666, 5.296, 11.484], [3.906, 0.808, 11.81], [9.141, 9.99, 10.934], [3.097, 2.569, 8.031], [2.08, 8.963, 5.835], [1.762, 10.338, 6.666], [2.645, 7.499, 6.317], [8.332, 1.097, 7.315], [2.472, 10.2, 8.11], [7.482, 9.965, 5.495], [10.321, 6.966, 8.365], [2.501, 8.733, 10.29], [4.007, 6.961, 5.628], [0.578, 5.798, 9.31], [10.094, 2.654, 11.672], [2.395, 1.121, 5.911], [9.36, 10.123, 9.314], [4.058, 3.688, 10.193], [0.201, 0.15, 6.995], [9.241, 6.435, 7.244], [7.943, 5.784, 7.935], [0.04, 2.995, 10.173], [3.154, 8.936, 8.843], [0.811, 7.792, 12.294], [3.098, 2.517, 9.609], [5.884, 4.93, 5.343], [5.335, 4.142, 21.401], [5.338, 7.642, 21.394], [7.863, 0.648, 21.595], [5.991, 9.871, 18.054], [7.86, 7.646, 21.592], [4.079, 0.642, 22.978], [8.524, 0.742, 19.502], [9.329, 4.144, 22.99], [2.609, 7.639, 21.585], [9.373, 9.233, 18.61], [10.093, 2.718, 16.807], [0.088, 0.655, 21.397], [7.101, 2.249, 19.867], [6.865, 5.633, 19.664], [4.08, 4.14, 22.984], [0.798, 4.109, 19.191], [8.718, 8.409, 16.773], [5.369, 2.394, 23.358], [4.458, 6.478, 14.64], [0.084, 4.142, 21.407], [9.329, 7.645, 22.979], [0.227, 7.759, 19.222], [2.832, 9.705, 16.094], [2.929, 2.388, 23.413], [0.47, 2.749, 14.254], [9.617, 2.541, 19.418], [0.12, 9.396, 23.341], [5.45, 4.579, 16.185], [1.497, 9.392, 21.874], [0.087, 7.641, 21.396], [2.613, 0.645, 21.588], [2.93, 9.39, 23.399], [2.141, 7.688, 14.755], [3.134, 1.048, 19.122], [6.138, 5.893, 17.834], [3.087, 3.12, 15.66], [8.179, 5.9, 23.412], [9.332, 0.646, 22.982], [5.34, 0.652, 21.399], [1.493, 2.392, 21.887], [9.761, 8.913, 15.23], [5.368, 9.393, 23.346], [7.605, 0.861, 17.756], [6.745, 5.894, 21.884], [8.097, 3.945, 19.455], [7.86, 4.145, 21.604], [4.105, 9.094, 14.427], [2.93, 5.895, 23.41], [0.159, 7.54, 14.119], [6.748, 9.396, 21.882], [4.216, 9.863, 19.089], [2.788, 8.056, 17.254], [4.8, 2.64, 16.39], [6.206, 1.888, 15.133], [4.078, 7.639, 22.974], [1.492, 5.889, 21.886], [8.182, 9.395, 23.41], [1.312, 2.212, 15.991], [0.119, 5.897, 23.358], [6.745, 2.396, 21.889], [4.591, 10.681, 16.431], [7.019, 9.777, 19.764], [1.825, 2.447, 19.78], [2.765, 0.009, 12.478], [2.124, 0.734, 17.445], [10.322, 7.167, 17.316], [5.79, 7.867, 18.145], [4.163, 5.831, 18.169], [8.181, 2.394, 23.418], [5.368, 5.893, 23.35], [0.121, 2.392, 23.361], [2.609, 4.141, 21.601], [6.616, 6.857, 11.879], [7.536, 4.018, 17.562], [9.738, 4.305, 13.219], [6.663, 5.528, 14.519], [0.962, 1.1, 12.881], [1.552, 0.398, 15.008], [5.963, 10.211, 14.57], [4.467, 2.199, 18.295], [8.364, 4.19, 14.934], [1.396, 4.467, 17.324], [7.681, 6.584, 16.408], [8.086, 2.352, 16.212], [3.688, 7.723, 19.312], [7.123, 8.819, 13.485], [1.596, 9.058, 19.702], [2.933, 5.861, 16.396], [0.289, 5.674, 14.732], [9.654, 5.112, 16.613], [1.499, 6.048, 19.73], [8.081, 0.582, 11.622]]}, "run_times": ["melt and quench of 2 cells with the learned potential PET-MAD, 64 runs (164 atoms): 2,638 to 8,267 s each on 4 vCPUs (AMD EPYC, Intel Xeon).", "r²SCAN relaxation, 128 runs (164 atoms): 107 to 719 s each on 16 vCPUs (AMD EPYC, Intel Xeon).", "HSE06 single point, 4 runs (164 atoms): 399 to 619 s each on 16 vCPUs (AMD EPYC, Intel Xeon)."]}